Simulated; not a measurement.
{"formula": "Na3Cr(CO3)(PO4)", "space_group": "P2_1/m", "property": "effective masses", "method": {"name": "r²SCAN+U without spin–orbit coupling or phonons, as the bare bands' conductivity masses, averaged over each edge's carriers at 300 K", "program": "The DFT code and BoltzTraP2 26.3.1"}, "notes": ["A carrier's mass is the harmonic mean over directions.", "The distance to the next band is the least at one k-point, among the states within 0.1 eV of the edge.", "The masses are averaged over magnetic domains.", "The moments are held in their order, which a real crystal may have lost at 300 K. Another order, even of nearly the same energy, can halve or double a heavy mass.", "Values are capped at 50 mₑ. A heavier mass is only rough, and the interpolation's noise can make it far too light.", "These masses can depend strongly on the U, and with the same U two codes differed by a quarter in one of our tests. Real carriers in such a crystal may hop as small polarons, which are left out.", "The remaining notes are on the crystal's structure and ground state.", "In our tests on oxides, the gap in r²SCAN with a U missed measured ones by 0.5 eV on average, and was about as often too wide as too narrow.", "r²SCAN+U can choose the wrong magnetic order, or give one to a crystal that really has none."], "caution": "Some of these results are doubtful; see the notes after them.", "values": {"electron_mass_mₑ": 12, "electron_masses_by_direction_mₑ": {"along b": 6.6, "along c": 11, "along a": "over 50"}, "electron_density_of_states_mass_mₑ": 9.5, "effective_density_of_conduction_states_at_300_K_per_cm3": 7.4e+20, "distance_to_the_next_conduction_band_of_its_spin_eV": 0.14, "hole_mass_mₑ": "over 50", "hole_masses_by_direction_mₑ": {"along a": "over 50", "along b": "over 50", "along c": "over 50"}, "hole_density_of_states_mass_mₑ": 21, "effective_density_of_valence_states_at_300_K_per_cm3": 2.4e+21, "distance_to_the_next_valence_band_of_its_spin_eV": 0.02}, "structure": {"cell": {"a": 5.183, "b": 6.545, "c": 9.072, "beta": 91.12}, "sites": [["Na", "2e", 0.2164, 0.25, 0.09], ["Na", "4f", 0.248, 0.499, 0.7399], ["Cr", "2e", 0.7687, 0.25, 0.6443], ["C", "2e", 0.7168, 0.25, 0.9465], ["P", "2e", 0.316, 0.25, 0.4179], ["O", "2e", 0.1939, 0.25, 0.5691], ["O", "2e", 0.4881, 0.25, 0.8913], ["O", "2e", 0.6151, 0.25, 0.4359], ["O", "2e", 0.7572, 0.25, 0.0866], ["O", "2e", 0.9147, 0.25, 0.8601], ["O", "4f", 0.2361, 0.0621, 0.3236]], "relaxed_in": "r²SCAN+U (U = 1 eV on Cr)", "starting_structure": "a calculated one from the Materials Project"}, "ground_state": {"method": "r²SCAN+U", "program": "dft", "energy_above_hull_meV_per_atom": 56, "magnetic_order": "antiferromagnetic"}, "notes_on_the_results": {"notes": ["Electrons: 6.59 mₑ along b, 10.9 along c and 370 along a, with a harmonic mean of 12.2. Their density-of-states mass, with all bands and valleys, is 9.52 mₑ. At the edge's own wavevector, the next band of its spin lies 0.16 eV higher. Among the states within 0.1 eV of the edge, that vertical distance falls to about 0.14 eV.", "Holes: 85 mₑ along a, 210 along b and 580 along c, with a harmonic mean of 170. Their density-of-states mass, with all bands and valleys, is 21.2 mₑ. At the edge's own wavevector, the next band of its spin lies 0.04 eV lower. Among the states within 0.1 eV of the edge, that vertical distance falls to about 0.02 eV.", "The magnetic cell is twice as large as the crystal's primitive cell. That folds the bands, so the next band can be the same one, brought from another wavevector.", "The remaining notes are on the crystal's structure and ground state.", "Learned potentials relaxed some other structures of this formula and put them higher, and DFT didn't calculate them, so one may still be lower."], "on_the_method": {"known_error": "We have no test on magnets or on bands as narrow as its electrons' and holes', whose masses depend strongly on the functional and the U, and whose real carriers often hop as small polarons."}}, "run_times": {"this_property": ["r²SCAN+U single point with band energies, 5 runs (52 atoms, 60 k-points, spin-polarised): from 2.0 min (bands at 50 k-points) to 12 min (bands at 320 k-points) on 16 vCPUs (Intel Xeon), summing to 33 min.", "BoltzTraP2, band interpolation and Boltzmann transport (52 atoms, 10 bands, 375 irreducible k-points): 5 s on 4 vCPUs (AMD EPYC).", "Together these used 8.8 vCPU-hours."]}}